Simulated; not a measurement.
{"formula": "Ti4VGe3", "space_group": "I4/mcm", "property": "magnetic ground state among collinear orders", "method": {"name": "r²SCAN", "program": "dft", "known_error": "On metals of V to Ni other than oxides and halides in our tests, it told rightly whether a magnet has a net moment or is an antiferromagnet in 82 of 96, made strong magnets' net moments 14% too large on average, and gave moments to 13 of 22 that have no magnetic order. Its competing phases and elements may have used any of our builds. Put on one zero, their energies agreed within 0.13 meV per atom in nine of ten, but about one magnetic run in fifty ended in another state."}, "notes": ["The moments are spins alone, and a site's is that within a sphere whose radius is about 0.4 of its atom's shortest bond.", "Plain r²SCAN's moments in the antiferromagnetic metals that we tested were about right where the measured ones are large, but 1 to 2 μB too high where those are about 2 μB or less. Plain r²SCAN also gives moments, small or large, to many metals that have no magnetic order."], "caution": "Some of these results are doubtful; see the notes after them.", "structure": {"cell": {"a": 9.916, "c": 5.014}, "sites": [["Ti", "16k", 0.0802, 0.222, 0], ["V", "4b", 0, 0.5, 0.25], ["Ge", "4a", 0, 0, 0.25], ["Ge", "8h", 0.1584, 0.6584, 0]], "relaxed_in": "r²SCAN", "starting_structure": "a calculated one from the Alexandria database"}, "values": {"magnetic_order": "antiferromagnetic", "kind_of_order_is_decided_in_this_method": true, "net_moment_μB_per_formula_unit": 0.0, "site_moments_μB": {"V": [0.9, -0.9]}, "list_of_orders": [{"order": "the ground state's order (spins opposed in all of the V–V pairs at 2.50 Å and none at 7.01 Å)", "energy_meV_per_magnetic_atom": -24}, {"order": "spins opposed in all of the V–V pairs at 2.50 Å and all at 7.01 Å", "energy_meV_per_magnetic_atom": -23}, {"order": "spins opposed in all of the V–V pairs at 2.50 Å and half at 7.01 Å", "energy_meV_per_magnetic_atom": -22}, {"order": "no moments", "energy_meV_per_magnetic_atom": 0}]}, "ground_state": {"method": "r²SCAN", "program": "dft", "energy_above_hull_meV_per_atom": 20}, "notes_on_the_results": {"notes": ["By their coarse meshes of k-points, the list's energies can be several meV off.", "Spins are opposed in all of the V–V pairs at 2.51 Å. The spins form alternating (001) layers, 2.5 Å apart. Only some starts reach its moments, and DFT often gives such a metal moments that the real one lacks, so this one's may not be real.", "This is the lowest state found from ten collinear starts. The list's distances and energies, per V, are from rougher runs with fewer k-points, on the structure relaxed from parallel spins. With the two compared states relaxed and with the full k-points, this state lies 27 meV per V below the state without moments."]}}